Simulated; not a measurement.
{"formula": "PtAg2Zn5", "space_group": "I4/mmm", "property": "optical response and colour of a metal", "method": {"name": "r²SCAN", "program": "dft", "known_error": "In our tests on 21 metals, its reflectance near 633 nm missed the measured one by 4 percentage points in the median, but by 19 to 28 in copper, TiN and AuAl₂, and in an earlier test by 38 in VN."}, "notes": ["The spectrum is that of independent particles, without local fields or spin–orbit coupling. The free electrons' damping isn't calculated, but taken as 0.1 eV. The transitions between bands are smeared by 0.1 eV, and their lifetimes, which would smooth peaks and dips, are left out.", "A reflectance is a flat surface's at normal incidence, and the colour is that of its mirror reflection in daylight. They and ε are means over polarisations. The film is free-standing and has that mean ε, and the sunlight is AM1.5G. The sphere is far smaller than the wavelength, and a value for a range is a mean over photon energy.", "r²SCAN puts the filled d bands of Ag too high, so any transitions from them begin too low, in a true metal by some tenths of an eV.", "The lowest plasmon is taken as the first energy at which ε₁ rises through zero with an ε₂ under 2, or under 5 if that zero is sharp. The strongest peak of energy loss can lie far higher. Over 8 eV ε₁ often grazes zero, so the plasmon can be many eV wide, and another zero could have counted. Its energy hasn't been tested against measurement."], "values": {"unscreened_plasma_energy_of_free_electrons_eV": 7.59, "least_unscreened_plasma_energy_over_polarisations_eV": 6.87, "polarisation_of_plasmon_and_onset": "across c", "lowest_plasmon_eV": 11.31, "interband_onset_eV": null, "reflectance_percent": {"450 nm": 56, "550 nm": 66, "633 nm": 71, "650 nm": 73}, "permittivity_at_633_nm": {"ε1": -12, "ε2": 12}, "interband_ε2": {"0.5 eV": 121, "0.75 eV": 44, "1 eV": 22, "1.25 eV": 13, "1.5 eV": 9.6, "2 eV": 11, "3 eV": 10, "5 eV": 5.2}, "plasmonic_quality_−ε1/ε2_at_633_nm": 1.0, "colour_CIELAB": {"L*": 85, "a*": 2, "b*": 8, "C*": 9}, "sunlight_absorbed_by_an_opaque_piece_percent": 23, "daylight_through_a_10_nm_film_percent": 33, "width_of_hyperbolic_range_eV": 0.0, "absorption_of_a_small_sphere_in_water_um2_per_um3": {"400 to 700 nm": 22, "700 to 1350 nm": 2.1}, "mean_interband_ε2_from_800_to_2500_nm": 33}, "structure": {"cell": {"a": 4.007, "c": 14.705}, "sites": [["Pt", "2a", 0, 0, 0], ["Ag", "4e", 0, 0, 0.2494], ["Zn", "2b", 0, 0, 0.5], ["Zn", "8g", 0, 0.5, 0.119]], "relaxed_in": "r²SCAN", "starting_structure": "a calculated one from the Alexandria database"}, "ground_state": {"method": "r²SCAN", "program": "dft", "energy_above_hull_meV_per_atom": 31, "magnetic_order": "none"}, "notes_on_the_results": {"notes": ["The free electrons' plasma energy is 7.59 eV (7.9 across c and 6.9 along c). The plasmon is given for light polarised across c, where the crystal conducts best. With the transitions between bands, the lowest plasmon lies at 11.31 eV, where that polarisation's ε₁ rises through zero and ε₂, with the free electrons' part, is 1.8.", "For light polarised across c, the ε₂ of the transitions between bands is already over 1 at 0.3 eV, the lowest energy that is looked at, so no onset is given. A clear window, in which it stays under 1 just above the plasmon, is looked for only where the plasmon lies under 5 eV.", "The absorption of a small sphere of it in water has no strong, clear peak between 0.5 and 5 eV, but rises to 105 μm² per μm³ by 5 eV. The sphere's plasmon needs ε₁ near −3.5 and a small ε₂."]}, "run_times": {"this_property": ["r²SCAN single point with independent-particle optics (8 atoms, 512 k-points, 102 bands, k·p interpolation between the k-points): 68 s on 4 vCPUs (AMD EPYC)."]}}